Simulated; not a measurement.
{"formula": "FeTiTe", "space_group": "F-43m", "property": "Bader charges", "method": {"name": "r²SCAN, with Bader's analysis of the density", "program": "our DFT code", "known_error": "In our tests on over 100 crystals, our DFT code's and VASP's mean charges of an element differed by 0.01 e in the median, and by about 0.3 e at most, in perchlorates, where our DFT code's match a calculation with all the electrons."}, "notes": ["A Bader charge is not an oxidation state: in a salt it's usually smaller, and in an alloy it also counts how the atoms share the space.", "Our own script averages the atoms' charges, and gives any maximum of the density on a bond between two like atoms of a non-metal or metalloid to those atoms.", "The values leave out spin–orbit coupling.", "The remaining notes are on the crystal's structure and ground state.", "The gap in r²SCAN is typically 20 to 30% too narrow, by our tests.", "r²SCAN puts the magnetic metals Cr, Fe and Co too low in energy beside many of their compounds, so this crystal's energy above the hull may be too high."], "values": {"mean_charges_e": {"Fe": -0.65, "Ti": 1.29, "Te": -0.64}, "mean_basin_volumes_Å3": {"Fe": 14.3, "Ti": 10.8, "Te": 24.8}}, "structure": {"cell": {"a": 5.844}, "sites": [["Fe", "4a", 0, 0, 0], ["Ti", "4c", 0.25, 0.25, 0.25], ["Te", "4d", 0.75, 0.75, 0.75]], "relaxed_in": "r²SCAN", "starting_structure": "a calculated one from the Materials Project"}, "ground_state": {"method": "r²SCAN", "program": "our DFT code", "energy_above_hull_meV_per_atom": 150, "magnetic_order": "none"}, "run_times": {"this_property": ["Our DFT code, r²SCAN single point with Bader charges (3 atoms, 9×9×9 k-mesh): 6 s on 4 vCPUs (AMD EPYC)."]}}